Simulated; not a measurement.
{"formula": "Ti3AlC2", "space_group": "P6_3/mmc", "property": "the optical frequencies, with the atoms that move in each", "method": {"name": "lattice dynamics at Γ, starting from the crystal as relaxed in PBEsol", "program": "our DFT code", "run_in": "PBEsol", "as_run": ["Our DFT code calculated the vibrations at Γ by perturbation theory in PBEsol, for the relaxed crystal."], "in_general": "The harmonic frequencies at the zone centre of the primitive cell are calculated in the ground state's own method and magnetic order, for a metal or an insulator. They leave out the longitudinal shift, anharmonicity and the rest of the zone, so they can't show that a crystal is stable. Against 15 or more crystals' measurements, r²SCAN's and HSE06's highest frequency was typically 2 or 3% off, more if soft. Our DFT code gives the force constants, or VASP the forces on displaced atoms, from which our own scripts take them. The scripts impose the crystal's symmetry and the acoustic sum rule, and find the modes."}, "notes": ["Our DFT code calculated the vibrations at Γ by perturbation theory in PBEsol, for the relaxed crystal."], "structure": {"cell": {"a": 3.05, "c": 18.502}, "sites": [["Ti", "2a", 0, 0, 0], ["Ti", "4f", "1/3", "2/3", 0.1269], ["Al", "2b", 0, 0, 0.25], ["C", "4f", "1/3", "2/3", 0.5692]], "relaxed_in": "PBEsol", "starting_structure": "a calculated one from the Materials Project"}, "values": {"lowest_optical_vibration_at_Γ_in_cm⁻¹": 76, "highest_vibration_at_Γ_without_the_longitudinal_shift_in_cm⁻¹": 673}, "notes_on_the_results": {"notes": ["Optical vibrations at Γ in cm⁻¹, each with the element that has the largest share of its kinetic energy: 76 (×2, 86% Ti), 116 (87% Ti), 128 (×2, 67% Al), 167 (×2, 85% Al), 188 (×2, 92% Ti), 199 (49% Ti), 203 (×2, 61% Ti), 274 (93% Ti), 288 (77% Al), 289 (×2, 100% Ti), 290 (×2, 98% Ti), 341 (53% Al), 402 (98% Ti), 415 (88% Ti), 560 (84% C), 569 (84% C), 639 (×2, 91% C), 640 (×2, 92% C), 642 (×2, 85% C), 643 (×2, 85% C), 669 (93% C), 673 (93% C).", "Each element's frequency in cm⁻¹, if one of its atoms moved in every primitive cell, all in step, with the other atoms held, as a root mean square over sites and directions: Ti 288, Al 208 and C 600. That leaves out the forces between an atom and its own copies, the nearest 3.1 Å away, so an atom that moved alone could be far faster. The root mean square of all the frequencies at Γ, with the three acoustic ones as zero, is 411 cm⁻¹."]}, "run_times": {"this_calculation": ["Our DFT code, PBEsol DFPT Γ-point phonons with their ground state (12 atoms, 768 k-points): 2.3 min on 16 vCPUs (AMD EPYC)."]}}